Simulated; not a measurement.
{"formula": "HgCr2S4", "space_group": "Fd-3m", "property": "electronic permittivity and Born charges", "method": {"name": "HSE06 perturbation theory, with the ions held, on the structure from r²SCAN, in its magnetic order", "program": "dft", "known_error": "In our tests of HSE06 on 15 magnetic insulators, beside four in which it gave no value or didn't finish, the electronic permittivity was typically 6% from the measured one, and no crystal's mean error was much over 10%, except in two compounds of Eu, whose values were 20 and 51% too high."}, "notes": ["The indices and the reflectance, at normal incidence, hold well below the gap and above the vibrations, and the polarisability is by Clausius and Mossotti's relation.", "Tensors have x along a and y in the plane of a and b, and a Born tensor is that of the atom at its site's listed position, with a row for each direction of the field.", "The structure's stability wasn't tested in HSE06.", "The values leave out spin–orbit coupling.", "The remaining notes are on the crystal's structure and ground state.", "r²SCAN can choose the wrong magnetic order, or give one to a crystal that really has none."], "caution": "Some of these results are doubtful; see the notes after them.", "values": {"electronic_permittivity": 8.37, "refractive_index": 2.89, "principal_refractive_indices": [2.893, 2.893, 2.893], "birefringence": 0.0, "reflectance_below_the_gap": 0.236, "electronic_polarisability_Å3_per_formula_unit": 23.1, "electronic_permittivity_tensor": [[8.37, 0, 0], [0, 8.37, 0], [0, 0, 8.37]], "born_charges_e": [{"site": "Hg", "mean": 2.66}, {"site": "Cr", "mean": 2.27, "tensor": [[2.27, 0.69, 0.69], [0.69, 2.27, 0.69], [0.69, 0.69, 2.27]]}, {"site": "S", "mean": -1.8, "tensor": [[-1.8, -0.07, -0.07], [-0.07, -1.8, -0.07], [-0.07, -0.07, -1.8]]}]}, "measured": ["The measured electronic permittivity is about 7, at room temperature, by far-infrared reflectivity, on a polycrystal (Rudolf et al., arXiv:0707.3776, 2007).", "Measured: electronic permittivity 7.4 (far-infrared spectra).", "Measured: electronic permittivity 8.5 (far-infrared spectra).", "Measured: electronic permittivity 7 (normal cubic spinel, ceramic, 300 K, far-infrared reflectivity fit)."], "structure": {"origin_choice": 2, "cell": {"a": 10.295}, "sites": [["Hg", "8a", 0.125, 0.125, 0.125], ["Cr", "16d", 0.5, 0.5, 0.5], ["S", "32e", 0.2658, 0.2658, 0.2658]], "relaxed_in": "r²SCAN", "starting_structure": "a calculated one from the Materials Project"}, "ground_state": {"method": "r²SCAN", "program": "dft", "energy_above_hull_meV_per_atom": 0, "magnetic_order": "ferromagnetic"}, "notes_on_the_results": {"notes": ["The DFT code puts the error of ε∞ from its k-points at 0.27, or 3.2% of its mean, which is within the 5% that we allow.", "Where the gap without exact exchange is narrow or closed, as it is here, HSE06's electronic permittivity can be far off.", "The remaining notes are on the crystal's structure and ground state.", "The gap depends on the magnetic order: on the k-points of the final runs in r²SCAN, an order with opposed spins at +12.2 meV per Cr has a gap about 0.8 eV wider than the given order's.", "Without a U, the gap in r²SCAN of a compound with moments on an open d shell can be several times too narrow."]}, "run_times": {"this_property": ["HSE06 single point (14 atoms, 3×3×3 k-mesh, spin-polarised): 32 s on 16 vCPUs (AMD EPYC).", "HSE06 DFPT permittivity and Born charges with their ground state (14 atoms, 3×3×3 k-mesh, 6×6×6 k-mesh for the field's response in a reduced basis, 2×2×2 k-mesh for the exact exchange in that response, spin-polarised): 7.2 min on 32 vCPUs (AMD EPYC).", "Together these used 4.0 vCPU-hours."]}}